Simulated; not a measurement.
{"formula": "C7H15BrN2O", "space_group": "P2_1", "property": "relaxed structure and formation energy", "method": {"name": "r²SCAN+rVV10", "program": "dft", "known_error": "On molecular and organic crystals with hydrogen in our tests, none with a Hubbard U, it put 14 formation energies 0.1 eV per atom below their measured enthalpies, and made volumes 5% too small, on average. Its competing phases and elements may have used any of our builds. Put on one zero, their energies agreed within 0.13 meV per atom in nine of ten, but about one magnetic run in fifty ended in another state."}, "notes": ["The hull is built from a list of measured and predicted phases of these elements, in the same method. Most of those were relaxed by a learned potential and then loosely by DFT, which in a few left the potential's cell as it was.", "The formation energy leaves out zero-point energy, which matters with so much hydrogen.", "The cohesive energy is relative to free atoms, and not to free molecules.", "An organic compound can lie far above the hull and still keep, since its bonds change only over high barriers.", "The groups are judged by their atoms' distances, and leave out bonds to metals.", "A label such as C1 counts that element's sites, in the structure's order.", "The formation energy is relative to graphite, H₂ molecules, O₂ molecules, N₂ molecules and solid Br₂.", "Our list of phases has no other structure of this formula, so none was compared.", "In a crystal of molecules, the gap in r²SCAN+rVV10 was typically 35 to 45% narrower than by G₀W₀ in our tests."], "structure": {"cell": {"a": 7.44, "b": 9.004, "c": 7.815, "beta": 106.33}, "sites": [["C", "2a", 0.0652, -0.0064, 0.2534], ["C", "2a", 0.083, 0.844, 0.1914], ["C", "2a", 0.0932, 0, 0.4573], ["C", "2a", 0.2583, 0.9382, 0.8583], ["C", "2a", 0.2917, 0.9531, 0.5514], ["C", "2a", 0.3723, 0.1679, 0.7575], ["C", "2a", 0.4332, 0.4479, 0.1946], ["H", "2a", 0.0756, 0.5344, 0.8135], ["H", "2a", 0.0671, 0.1161, 0.4856], ["H", "2a", 0.1587, 0.4462, 0.5431], ["H", "2a", 0.1181, 0.985, 0.8184], ["H", "2a", 0.1666, 0.0656, 0.2159], ["H", "2a", 0.2529, 0.8183, 0.8399], ["H", "2a", 0.2301, 0.2107, 0.7211], ["H", "2a", 0.3011, 0.8319, 0.5533], ["H", "2a", 0.3315, 0.9669, 0.9956], ["H", "2a", 0.3538, 0.4993, 0.2765], ["H", "2a", 0.3879, 0.9979, 0.4816], ["H", "2a", 0.377, 0.4813, 0.0558], ["H", "2a", 0.4352, 0.3275, 0.2081], ["H", "2a", 0.4495, 0.2125, 0.6695], ["H", "2a", 0.4437, 0.1961, 0.8953], ["O", "2a", 0.0331, 0.4043, 0.4915], ["N", "2a", 0.0949, 0.724, 0.1431], ["N", "2a", 0.3685, 0.0023, 0.7425], ["Br", "2a", 0.408, 0.5623, 0.7151]], "relaxed_in": "r²SCAN+rVV10", "before_relaxation": {"source": "a measured one from the Crystallography Open Database", "space_group": "P2_1", "cell": {"a": 7.527, "b": 9.102, "c": 7.93, "beta": 107.16}, "sites": [["C", "2a", 0.0668, 0, 0.2505], ["C", "2a", 0.0799, 0.85, 0.1891], ["C", "2a", 0.0974, 0.0076, 0.4517], ["C", "2a", 0.2605, 0.9413, 0.8502], ["C", "2a", 0.2934, 0.9568, 0.5469], ["C", "2a", 0.3766, 0.1686, 0.7537], ["C", "2a", 0.4325, 0.449, 0.1981], ["H", "2a", 0.0522, 0.5373, 0.8078], ["H", "2a", 0.0808, 0.1083, 0.4769], ["H", "2a", 0.1098, 0.4611, 0.5403], ["H", "2a", 0.1437, 0.9841, 0.8218], ["H", "2a", 0.1539, 0.0603, 0.2184], ["H", "2a", 0.2519, 0.8392, 0.8345], ["H", "2a", 0.2541, 0.2014, 0.7263], ["H", "2a", 0.2984, 0.8531, 0.5456], ["H", "2a", 0.3234, 0.9665, 0.963], ["H", "2a", 0.3631, 0.4872, 0.27], ["H", "2a", 0.374, 0.9952, 0.4878], ["H", "2a", 0.3805, 0.4782, 0.0821], ["H", "2a", 0.4381, 0.3428, 0.2057], ["H", "2a", 0.4399, 0.2059, 0.6743], ["H", "2a", 0.4476, 0.1932, 0.872], ["O", "2a", 0.0304, 0.4158, 0.4981], ["N", "2a", 0.0875, 0.7335, 0.1414], ["N", "2a", 0.3709, 0.0054, 0.7373], ["Br", "2a", 0.4105, 0.5653, 0.7178]]}}, "values": {"formation_energy_eV_per_atom": -0.216, "energy_above_hull_meV_per_atom": 178, "cohesive_energy_eV_per_atom": 4.17, "band_gap_eV": 5.28, "gap_is_direct": false, "least_direct_gap_eV": 5.33, "density_g_per_cm3": 1.47, "volume_Å3_per_atom": 9.66, "magnetic_order": "none", "covalent_groups_of_non_metals_per_formula_unit": {"C7H15N2O": 1}, "dimensions_of_bonding": 0, "is_polar": true, "nearest_neighbours_Å": {"H–O": 0.98, "C–H": 1.09, "C–N": 1.16, "H–Br": 2.22}, "neighbours": {"C1": "2 H at 1.09 Å (108° apart) and 2 C at 1.45 and 1.55 Å (C–C–C 112°)", "C2": "1 N at 1.16 Å and 1 C at 1.45 Å (N–C–C 179°)", "C3": "1 H at 1.10 Å, 1 O at 1.41 Å and 2 C at 1.51 and 1.55 Å", "C4, C6 and C7": "3 H at 1.09 Å and 1 N at 1.49 to 1.50 Å", "C5": "2 H at 1.09 Å (109° apart), 1 N at 1.51 Å and 1 C at 1.51 Å (N–C–C 116°)", "H1, H2, H4, H5, H6, H7, H8, H9, H10, H11, H12, H13, H14 and H15": "1 C at 1.09 to 1.10 Å", "H3": "1 O at 0.98 Å, facing 1 Br at 2.22 Å (O–H···Br 165°)", "O": "1 H at 0.98 Å and 1 C at 1.41 Å", "N1": "1 C at 1.16 Å", "N2": "4 C (1 at 1.49, 2 at 1.50 and 1 at 1.51 Å)", "Br": "1 H at 2.22 Å"}, "lowest_mixture_of_other_formulas": [{"formula": "CH4", "space_group": "I-43m", "share_of_atoms": 0.288, "formation_energy_eV_per_atom": -0.258, "structure_is_from": "the Materials Project"}, {"formula": "NH3·H2O", "space_group": "Pbca", "share_of_atoms": 0.269, "formation_energy_eV_per_atom": -0.675}, {"formula": "NH4Br", "space_group": "P-43m", "share_of_atoms": 0.231, "formation_energy_eV_per_atom": -0.6, "structure_is_from": "the Materials Project"}, {"formula": "C", "share_of_atoms": 0.211}], "energy_above_that_mixture_meV_per_atom": 178}, "measured": ["Measured at 160 K: a = 7.527 Å, b = 9.102 Å, c = 7.930 Å and β = 107.16° (Babor et al., IUCrJ, 2019; COD 1550443). The relaxed volume is 3.2% smaller. In the measured cell, the relaxed fractional coordinates put every atom but H within 0.09 Å of its measured place, and every H within 0.38 Å. A measured place of H is often rough, above all where it was found with X-rays, which hardly see H and put it too near the atom that it is bonded to. One C atom's nearest N in the measured crystal lies at 1.13 Å, and in the relaxed one those two lie 1.16 Å apart. Either the calculation or the measurement may be at fault, since published coordinates are often much less sure than the cell."], "notes_on_the_results": {"notes": ["DFT reaches this structure both by itself and after a learned potential has taken the relaxation's first steps. No distortion of lower symmetry was looked for, except any that an order of spins or orbitals brings, so the crystal may be unstable against one.", "The strongest bonds, judged by their lengths, form separate C₇H₁₅ON₂ groups and single Br atoms, and the shortest contact between those is H–Br at 2.22 Å. Between atoms other than H it is O–Br at 3.18 Å.", "No moments survive from a start with parallel spins.", "The band gap is indirect, from the zone-boundary point k = (0, 0, 0.5) to Γ. The least direct gap lies at Γ. Here k is in the reciprocal axes of the conventional cell."]}, "run_times": {"relaxation_and_ground_state": ["The learned potential PET-MAD, first guess at the structure, which DFT may not use (52 atoms): 40 s on 4 vCPUs (AMD EPYC).", "r²SCAN+rVV10 single point, 2 runs (52 atoms, spin-polarised): 14 s (16 k-points) and 14 s (20 k-points) on 16 vCPUs (AMD EPYC).", "r²SCAN+rVV10 relaxation, 3 runs (52 atoms): from 21 s (80 k-points, 2 steps) to 29 s (16 k-points, 11 steps) on 16 vCPUs (AMD EPYC), summing to 73 s.", "r²SCAN+rVV10 single point with band energies, 2 runs (52 atoms, 3×3×3 k-mesh): 20 s (bands at 30 k-points) and 29 s (bands at 70 k-points) on 16 vCPUs (AMD EPYC).", "Together these used 43 vCPU-minutes."]}}